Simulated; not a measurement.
{"formula": "TiIr2Al3", "space_group": "Pmc2_1", "property": "electric field gradients and quadrupole couplings", "method": {"name": "r²SCAN", "program": "dft", "known_error": "These runs use's own PAW data, which differ from the ground state's."}, "notes": ["The gradients are for atoms at rest. Vzz is the tensor's principal value of largest size. A coupling is the size of eQVzz/h, for the isotope's tabulated quadrupole moment Q (Stone, IAEA, INDC(NDS)-0833, 2021). A site's number counts its element's sites in the structure's order.", "Spin–orbit coupling is left out, which can move the gradients at and beside Ir. In our tests it moved some heavy elements' by next to nothing, and Bi's in Bi₂Se₃ by over half."], "caution": "Some of these results are doubtful; see the notes after them.", "values": {"sites": {"Ti": {"Vzz_1e21_V_per_m2": -2.89, "asymmetry": 0.95, "isotope": "49Ti", "quadrupole_coupling_size_MHz": 17.2, "highest_NQR_line_MHz": 3.33}, "Ir1": {"Vzz_1e21_V_per_m2": -17.0, "asymmetry": 0.71, "Vzz_axis": "towards a neighbouring Al", "isotope": "191Ir", "quadrupole_coupling_size_MHz": 335, "highest_NQR_line_MHz": 181}, "Ir2": {"Vzz_1e21_V_per_m2": 23.2, "asymmetry": 0.21, "Vzz_axis": "at 83° to its shortest bond (to Al)", "isotope": "191Ir", "quadrupole_coupling_size_MHz": 458, "highest_NQR_line_MHz": 231}, "Al1": {"Vzz_1e21_V_per_m2": -2.75, "asymmetry": 0.37, "isotope": "27Al", "quadrupole_coupling_size_MHz": 9.73, "highest_NQR_line_MHz": 2.85}, "Al2": {"Vzz_1e21_V_per_m2": 2.12, "asymmetry": 0.38, "isotope": "27Al", "quadrupole_coupling_size_MHz": 7.52, "highest_NQR_line_MHz": 2.2}, "Al3": {"Vzz_1e21_V_per_m2": -1.4, "asymmetry": 0.75, "isotope": "27Al", "quadrupole_coupling_size_MHz": 4.96, "highest_NQR_line_MHz": 1.37}}}, "structure": {"cell": {"a": 4.061, "b": 7.862, "c": 5.662}, "sites": [["Ti", "2a", 0, 0.0946, 0], ["Ir", "2a", 0, 0.4082, 0.1929], ["Ir", "2b", 0.5, 0.0855, 0.7007], ["Al", "2a", 0, 0.2798, 0.5918], ["Al", "2b", 0.5, 0.2262, 0.2979], ["Al", "2b", 0.5, 0.4, 0.8841]], "relaxed_in": "r²SCAN", "starting_structure": "a calculated one from the Alexandria database"}, "ground_state": {"method": "r²SCAN", "program": "dft", "energy_above_hull_meV_per_atom": 93, "magnetic_order": "none"}, "notes_on_the_results": {"notes": ["By Löwdin's projections in the DFT code, Ir1's d orbitals hold 8.19 electrons, and dxy + dx²−y² − (dxz + dyz)/2 − dz² is +0.02, with z along the axis of Vzz; Ir2's d orbitals hold 8.11 electrons, and dxy + dx²−y² − (dxz + dyz)/2 − dz² is +0.04, with z along the axis of Vzz. These counts move charge from anions to cations, so they compare only between sites with like neighbours, and to about 0.03 electron. A positive imbalance makes Vzz more positive, but uneven p orbitals, which aren't counted, often outweigh it.", "The gradient at Ir1 and Ir2 is less sure than the known error says.", "At Ti, Al1, Al2 and Al3, a coarser mesh of k-points may change the gradient by up to a quarter, or by 0.04 × 10²¹ V/m² where it is small.", "Where the asymmetry is near 1, Vzz's sign and axis say little."]}, "run_times": {"this_property": ["r²SCAN single point with electric field gradients (12 atoms, 1,056 k-points): 2.6 min on 4 vCPUs (Intel Xeon).", "r²SCAN single point with electric field gradients on a coarser k-mesh as a check (12 atoms, 490 k-points): 30 s on 4 vCPUs (Intel Xeon).", "r²SCAN single point (12 atoms, 490 k-points): 50 s on 4 vCPUs (AMD EPYC).", "Together these used 16 vCPU-minutes."]}}